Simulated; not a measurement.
{"formula": "CeNi2Al3", "space_group": "P6/mmm", "property": "sound speeds, the Debye temperature, and rough estimates of the thermal conductivity", "method": {"name": "Christoffel's equation for sound, starting from the crystal as relaxed in BLYP", "program": "dft", "run_in": "BLYP", "by_quantity": ["Debye temperature, longitudinal speed of sound, transverse speed of sound: BLYP, from the elastic constants"], "in_general": "The elastic constants, from strained cells in the ground state's own method, give the speeds and the Debye temperature. Cahill's model gives the conductivity of a glass, and Slack's formula a rough one for the crystal, with no scattering calculated and the anharmonicity guessed from Poisson's ratio. In our test on 51 measured crystals, with r²SCAN's elastic constants, Slack's was typically off by a factor of 2.6, either way. The ground state's own program gives the stresses. Our own scripts fit the elastic constants to them, and apply the published formulas."}, "values": {"longitudinal_sound_speed_of_a_polycrystal_in_km/s": 5.59, "shear_sound_speed_of_a_polycrystal_in_km/s": 3.22, "Debye_mean_of_the_sound_speeds_in_km/s": 3.57, "highest_sound_speed_in_any_direction_in_km/s": 5.78, "lowest_sound_speed_in_any_direction_in_km/s": 3.06, "acoustic_impedance_of_a_polycrystal_in_MRayl": 30.7, "Debye_temperature_from_the_elastic_constants_in_K": 413, "least_lattice_thermal_conductivity_at_300_K_by_Cahill's_model_in_W/(m_K)": 0.9, "lattice_thermal_conductivity_at_300_K_by_Slack's_formula_in_W/(m_K)": null}, "structure": {"cell": {"a": 5.384, "c": 4.068}, "sites": [["Ce", "1a", 0, 0, 0], ["Ni", "2c", "1/3", "2/3", 0], ["Al", "3g", 0.5, 0, 0.5]], "relaxed_in": "BLYP", "starting_structure": "a calculated one from the Materials Project"}, "notes_on_the_results": {"notes": ["Sound, from the elastic constants by the DFT code's BLYP: in a polycrystal 5.59 km/s lengthwise and 3.22 in shear, from a bulk modulus of 95.7 GPa, a shear modulus of 57.0 GPa and a density of 5.50 g/cm³. Its acoustic impedance is 30.7 MRayl.", "The three waves' speeds in km/s are 5.37, 3.42 and 3.12 along a; 5.72, 3.42 and 3.42 along c. Over all directions they range from 3.06 to 5.78.", "Debye temperature: 413 K, from a mean speed of 3.57 km/s, which is over the single crystal's directions and weights the slowest waves most.", "Cahill's model gives 0.90 W/(m K) at 300 K for the conductivity that its lattice would have as a glass, which is roughly the least that it could have.", "In BLYP it is a metal, whose electrons carry and scatter heat, so Slack's estimate is left out."]}, "run_times": {"this_calculation": ["BLYP relaxation in a fixed cell for the elastic constants, 7 runs (12 atoms, 1,768 k-points, spin-polarised): from 41 s (1 step) to 11 min (3 steps) on 16 vCPUs, summing to 21 min."]}}